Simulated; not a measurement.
{"formula": "K4Ni3O6", "space_group": "P1", "property": "effective masses", "method": {"name": "r²SCAN+U without spin–orbit coupling or phonons, as the bare bands' conductivity masses, averaged over each edge's carriers at 300 K", "program": "The DFT code and BoltzTraP2 26.3.1"}, "notes": ["A carrier's mass is the harmonic mean over directions.", "The distance to the next band is the least at one k-point, among the states within 0.1 eV of the edge.", "The moments are held in their order, which a real crystal may have lost at 300 K. Another order, even of nearly the same energy, can halve or double a heavy mass.", "Values are capped at 50 mₑ. A heavier mass is only rough, and the interpolation's noise can make it far too light.", "These masses can depend strongly on the U, and with the same U two codes differed by a quarter in one of our tests. Real carriers in such a crystal may hop as small polarons, which are left out.", "The remaining notes are on the crystal's structure and ground state.", "In our tests on oxides, the gap in r²SCAN with a U missed measured ones by 0.5 eV on average, and was about as often too wide as too narrow.", "r²SCAN+U can choose the wrong magnetic order, or give one to a crystal that really has none.", "With a U, an order of the d orbitals can distort a crystal far more than it really does."], "caution": "Some of these results are doubtful; see the notes after them.", "structure": {"cell": {"a": 5.387, "b": 5.428, "c": 7.769, "alpha": 89.03, "beta": 88.28, "gamma": 68.44}, "sites": [["K", "1a", 0, 0, 0], ["K", "1a", 0.0225, 0.0316, 0.5078], ["K", "1a", 0.6586, 0.672, 0.2611], ["K", "1a", 0.6993, 0.7037, 0.7784], ["Ni", "1a", 0.3012, 0.3093, 0.223], ["Ni", "1a", 0.3516, 0.3512, 0.8925], ["Ni", "1a", 0.375, 0.3902, 0.5608], ["O", "1a", 0.0801, 0.4804, 0.0439], ["O", "1a", 0.1285, 0.5504, 0.3958], ["O", "1a", 0.2178, 0.6254, 0.7295], ["O", "1a", 0.48, 0.0749, 0.0479], ["O", "1a", 0.5269, 0.1497, 0.4003], ["O", "1a", 0.6168, 0.2207, 0.7354]], "relaxed_in": "r²SCAN+U (U = 2.4 eV on Ni)", "starting_structure": "a calculated one from the Materials Project"}, "values": {"electron_mass_mₑ": "over 50", "electron_masses_by_direction_mₑ": {"at 3° from a": "over 50", "at 12° from c": "over 50", "at 13° from the normal to the ac plane": "over 50"}, "electron_density_of_states_mass_mₑ": 21, "effective_density_of_conduction_states_at_300_K_per_cm3": 2.4e+21, "distance_to_the_next_conduction_band_of_its_spin_eV": 0.1, "hole_mass_mₑ": 26, "hole_masses_by_direction_mₑ": {"at 7° from a": 12, "at 8° from the normal to the ac plane": 48, "at 4° from c": "over 50"}, "hole_density_of_states_mass_mₑ": 13, "effective_density_of_valence_states_at_300_K_per_cm3": 1.2e+21, "distance_to_the_next_valence_band_of_its_spin_eV": 0.02}, "ground_state": {"method": "r²SCAN+U", "program": "dft", "energy_above_hull_meV_per_atom": 1, "magnetic_order": "antiferromagnetic"}, "notes_on_the_results": {"notes": ["Electrons: 64 mₑ at 3° from a, 200 at 12° from c and 920 at 13° from the normal to the ac plane, with a harmonic mean of 140. Their density-of-states mass, with all bands and valleys, is 20.6 mₑ. At the edge's own wavevector, the next band of its spin lies 0.14 eV higher. Among the states within 0.1 eV of the edge, that vertical distance falls to about 0.10 eV.", "Holes: 11.7 mₑ at 7° from a, 47.7 at 8° from the normal to the ac plane and 130 at 4° from c, with a harmonic mean of 26.2. Their density-of-states mass, with all bands and valleys, is 13.0 mₑ. At the edge's own wavevector, the next band of its spin lies 0.08 eV lower. Among the states within 0.1 eV of the edge, that vertical distance falls to about 0.02 eV.", "The gap of these bands, 0.86 eV, is well under HSE06's, 2.10, but HSE06 can overstate the gaps of such compounds, so either may be the nearer.", "The magnetic cell is twice as large as the crystal's primitive cell. That folds the bands, so the next band can be the same one, brought from another wavevector.", "The remaining notes are on the crystal's structure and ground state.", "The crystal's relaxation began in space group C2/m with 13 atoms in the primitive cell, and didn't keep that symmetry."], "on_the_method": {"known_error": "We have no test on magnets or on bands as narrow as its electrons' and holes', whose masses depend strongly on the functional and the U, and whose real carriers often hop as small polarons."}}, "run_times": {"this_property": ["r²SCAN+U single point with band energies, 4 runs (26 atoms, 96 k-points, spin-polarised): from 81 s (bands at 71 k-points) to 3.9 min (bands at 320 k-points) on 16 vCPUs (AMD EPYC), summing to 10 min.", "BoltzTraP2, band interpolation and Boltzmann transport (26 atoms, 10 bands, 71 irreducible k-points): 5 s on 4 vCPUs (Intel Xeon).", "Together these used 2.7 vCPU-hours."]}}